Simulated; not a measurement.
{"formula": "SbKrF7", "space_group": "P2_1/c", "property": "electric field gradients and quadrupole couplings", "method": {"name": "r²SCAN+rVV10", "program": "dft", "known_error": "In our tests on 74 crystals, 83 quadrupole couplings of various elements lay typically 10% from the measured ones, and within 25% four times in five, though small ones can be far off."}, "notes": ["The gradients are for atoms at rest. Vzz is the tensor's principal value of largest size. A coupling is the size of eQVzz/h, for the isotope's tabulated quadrupole moment Q (Stone, IAEA, INDC(NDS)-0833, 2021). A site's number counts its element's sites in the structure's order.", "Spin–orbit coupling is left out, which can move the gradients at and beside Sb. In our tests it moved some heavy elements' by next to nothing, and Bi's in Bi₂Se₃ by over half.", "The remaining notes are on the crystal's structure and ground state.", "In a crystal of molecules, the gap in r²SCAN+rVV10 was typically 35 to 45% narrower than by G₀W₀ in our tests."], "values": {"sites": {"Sb": {"Vzz_1e21_V_per_m2": 10.3, "asymmetry": 0.11, "Vzz_axis": "towards a neighbouring F", "isotope": "121Sb", "quadrupole_coupling_size_MHz": 136, "highest_NQR_line_MHz": 40.6}, "Kr": {"Vzz_1e21_V_per_m2": 170, "asymmetry": 0.01, "isotope": "83Kr", "quadrupole_coupling_size_MHz": 1063, "highest_NQR_line_MHz": 177}, "F1": {"Vzz_1e21_V_per_m2": 16.3, "asymmetry": 0.07}, "F2": {"Vzz_1e21_V_per_m2": 15.9, "asymmetry": 0.05}, "F3": {"Vzz_1e21_V_per_m2": 16.4, "asymmetry": 0.04}, "F4": {"Vzz_1e21_V_per_m2": 16.5, "asymmetry": 0.12}, "F5": {"Vzz_1e21_V_per_m2": 17.8, "asymmetry": 0.5}, "F6": {"Vzz_1e21_V_per_m2": 43.8, "asymmetry": 0.02}, "F7": {"Vzz_1e21_V_per_m2": 16.1, "asymmetry": 0.08}}}, "structure": {"cell": {"a": 5.105, "b": 10.457, "c": 10.553, "beta": 95.87}, "sites": [["Sb", "4e", 0.098, 0.0098, 0.267], ["Kr", "4e", 0.4783, 0.7321, 0.977], ["F", "4e", 0.012, 0.6376, 0.125], ["F", "4e", 0.0864, 0.5767, 0.3808], ["F", "4e", 0.1786, 0.0969, 0.6938], ["F", "4e", 0.2465, 0.6277, 0.6858], ["F", "4e", 0.2973, 0.5554, 0.9294], ["F", "4e", 0.3581, 0.1206, 0.9772], ["F", "4e", 0.3998, 0.1093, 0.2488]], "relaxed_in": "r²SCAN+rVV10", "starting_structure": "a measured one from the Crystallography Open Database"}, "ground_state": {"method": "r²SCAN+rVV10", "program": "dft", "energy_above_hull_meV_per_atom": 0, "magnetic_order": "none"}, "notes_on_the_results": {"notes": ["Among the atoms of Sb, Vzz lies along 2 different directions.", "By Löwdin's projections, Sb's p orbital along the axis of Vzz holds 0.49 electrons, and the two across it 0.48 each on average. These counts move charge from anions to cations, so they compare only between sites with like neighbours, and to about 0.03 electron. In our tests an imbalance of under 0.2 electron followed the gradient poorly.", "The remaining notes are on the crystal's structure and ground state.", "Its volume ends 6% smaller than in the measured structure from which it began. The calculation leaves out thermal and zero-point expansion."]}, "run_times": {"this_property": ["r²SCAN+rVV10 single point with electric field gradients (36 atoms, 72 k-points): 13 s on 16 vCPUs (AMD EPYC).", "r²SCAN+rVV10 single point (36 atoms, 72 k-points): 34 s on 16 vCPUs (Intel Xeon).", "Together these used 13 vCPU-minutes."]}}